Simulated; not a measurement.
{"formula": "Y3Nb2Al9", "space_group": "Immm", "property": "plasma frequency and Fermi velocity", "method": {"name": "r²SCAN", "program": "The DFT code and BoltzTraP2 26.3.1", "known_error": "In our tests on 28 metals, its plasma frequencies missed the measured ones by 13% in the median and were mostly too high, most of all in the magnets Fe and FeSn, at 1.7 and 2.6 times the measured."}, "notes": ["BoltzTraP2 interpolated the bands from 2392 irreducible k-points. The sums over the Fermi surface are at 300 K, without spin–orbit coupling. The plasma frequency is Drude's, unscreened. All electrons are taken to have one mean free path λ, which isn't calculated. Correlations that make electrons heavier are left out."], "structure": {"cell": {"a": 4.278, "b": 9.662, "c": 13.378}, "sites": [["Y", "2a", 0, 0, 0], ["Y", "4i", 0, 0, 0.2995], ["Nb", "4h", 0, 0.1853, 0.5], ["Al", "2d", 0.5, 0, 0.5], ["Al", "8l", 0, 0.2819, 0.1348], ["Al", "8l", 0, 0.3632, 0.3416]], "relaxed_in": "r²SCAN", "starting_structure": "a calculated one from the Alexandria database"}, "values": {"plasma_frequency_eV": 1.92, "rms_fermi_velocity_1e5_m_per_s": 2.44, "resistivity_times_mean_free_path_1e-16_ohm_m2": 36.1, "lowest_plasma_frequency_eV": 1.53, "highest_plasma_frequency_eV": 2.27, "resistivity_times_mean_free_path_along_best_axis_1e-16_ohm_m2": 27.2, "resistivity_times_mean_free_path_along_worst_axis_1e-16_ohm_m2": 50.6}, "ground_state": {"method": "r²SCAN", "program": "dft", "energy_above_hull_meV_per_atom": 111, "magnetic_order": "none"}, "notes_on_the_results": {"notes": ["The plasma frequency is 2.27 eV along a, 1.87 along b and 1.53 along c, with a root mean square of 1.92. On their own k-mesh, these sums have 0.46 states per eV and atom at the Fermi level.", "The resistivity times λ is 27.2 × 10⁻¹⁶ Ω m² along a, 37.8 along b and 50.6 along c, with a harmonic mean of 36.1."]}, "run_times": {"this_property": ["r²SCAN single point with band energies, 10 runs (14 atoms, 160 k-points): from 7 s (bands at 54 k-points) to 24 s (bands at 1,196 k-points) on 16 vCPUs (AMD EPYC), summing to 2.7 min.", "BoltzTraP2, band interpolation and Boltzmann transport, 5 runs (14 atoms, 7 bands): from 3 s (135 irreducible k-points) to 32 s (2,392 irreducible k-points) on 4 vCPUs, summing to 48 s.", "Together these used 46 vCPU-minutes."]}}